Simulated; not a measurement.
{"formula": "Sc2Pd3Au4", "space_group": "C2/m", "property": "plasma frequency and Fermi velocity", "method": {"name": "r²SCAN", "program": "The DFT code and BoltzTraP2 26.3.1", "known_error": "In our tests on 28 metals, its plasma frequencies missed the measured ones by 13% in the median and were mostly too high, most of all in the magnets Fe and FeSn, at 1.7 and 2.6 times the measured."}, "notes": ["BoltzTraP2 interpolated the bands from 1009 irreducible k-points. The sums over the Fermi surface are at 300 K, without spin–orbit coupling. The plasma frequency is Drude's, unscreened. All electrons are taken to have one mean free path λ, which isn't calculated. Correlations that make electrons heavier are left out."], "values": {"plasma_frequency_eV": 4.19, "rms_fermi_velocity_1e5_m_per_s": 4.91, "resistivity_times_mean_free_path_1e-16_ohm_m2": 14.8, "lowest_plasma_frequency_eV": 3.96, "highest_plasma_frequency_eV": 4.35, "resistivity_times_mean_free_path_along_best_axis_1e-16_ohm_m2": 13.1, "resistivity_times_mean_free_path_along_worst_axis_1e-16_ohm_m2": 17.1}, "structure": {"cell": {"a": 9.283, "b": 4.071, "c": 8.57, "beta": 110.35}, "sites": [["Sc", "4i", 0.3281, 0, 0.7673], ["Pd", "2a", 0, 0, 0], ["Pd", "4i", 0.3332, 0, 0.4431], ["Au", "4i", 0.0047, 0, 0.3344], ["Au", "4i", 0.3349, 0, 0.1098]], "relaxed_in": "r²SCAN", "starting_structure": "a calculated one from the Alexandria database"}, "ground_state": {"method": "r²SCAN", "program": "dft", "energy_above_hull_meV_per_atom": 38, "magnetic_order": "none"}, "notes_on_the_results": {"notes": ["The plasma frequency is 4.35 eV along b, 4.26 at 2° from [101] and 3.96 at 7° from [10−1], with a root mean square of 4.19. On their own k-mesh, these sums have 0.47 states per eV and atom at the Fermi level.", "The resistivity times λ is 13.1 × 10⁻¹⁶ Ω m² along b, 14.7 at 5° from [101] and 17.1 at 10° from [10−1], with a harmonic mean of 14.8."]}, "run_times": {"this_property": ["r²SCAN single point with band energies, 5 runs (9 atoms, 288 k-points): from 12 s (bands at 148 k-points) to 29 s (bands at 1,009 k-points) on 16 vCPUs (AMD EPYC), summing to 93 s.", "BoltzTraP2, band interpolation and Boltzmann transport, 3 runs (9 atoms, 4 bands): from 5 s (148 irreducible k-points) to 9 s (1,009 irreducible k-points) on 4 vCPUs (AMD EPYC), summing to 19 s.", "Together these used 26 vCPU-minutes."]}}